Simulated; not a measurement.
{"formula": "ZnMn2O4", "space_group": "I4_1/amd", "property": "phonon spectrum", "method": {"name": "harmonic phonons by finite displacements in r²SCAN+U", "program": "The DFT code for the forces and phonopy 4.13 for the interpolation, with our own scripts for the force constants and sums", "known_error": "In our tests of r²SCAN on magnetic insulators, mostly with a U, the highest optical frequency at Γ, without any longitudinal shift, was typically 1% from the measured one and at worst 35% (17 crystals), and the entropy, which lacks the spins' part, up to 22% too low (4)."}, "notes": ["The force constants are from frozen waves at 5 distinct wavevectors, on a superlattice that is at least 11 Å across.", "Its magnetic state has less symmetry than its space group, as has any distortion that comes with it, which can split modes, and where it makes two kinds of one named point, the softer is listed.", "The LO–TO splitting is from Born charges and ε∞ found by perturbation theory with PBEsol+U, on the crystal as relaxed in PBEsol+U, with a U of 3.9 eV on Mn, so the longitudinal modes and the highest frequency are less sure than the rest.", "The optical frequencies at Γ are without the shift of the longitudinal modes.", "The sums over the modes are given whether or not the crystal survives to each temperature, and leave out anharmonicity, thermal expansion and the spins' part.", "An instability between the calculated wavevectors could be missed, as could a weak one to a uniform strain.", "The Debye temperature is that of a Debye spectrum with the same mean frequency, and can lie far from the usual one, which rests on the sound waves.", "The dispersion's lines are in the reciprocal axes of the conventional cell, and run from Γ up to the wave that doubles the primitive cell. A point with * is interpolated, which is least sure for the lowest branches, and can make a real mode imaginary. At ζ = 0 the longitudinal modes have their shift for that direction. The moments make some equivalent directions unlike. Each line is only one of those, and its indices don't say which.", "Wavevectors q are in the reciprocal axes of the conventional cell.", "The remaining notes are on the crystal's structure and ground state.", "In our tests on oxides, the gap in r²SCAN with a U missed measured ones by 0.5 eV on average, and was about as often too wide as too narrow.", "r²SCAN+U can choose the wrong magnetic order, or give one to a crystal that really has none."], "caution": "The crystal's structure or ground state is in some doubt; see the notes after the results.", "structure": {"origin_choice": 2, "cell": {"a": 5.721, "c": 9.265}, "sites": [["Zn", "4a", 0, 0.75, 0.125], ["Mn", "8d", 0, 0, 0.5], ["O", "16h", 0, 0.0237, 0.2546]], "relaxed_in": "r²SCAN+U (U = 1.7 eV on Mn)", "starting_structure": "a calculated one from the Materials Project"}, "values": {"has_imaginary_modes": false, "highest_frequency_cm-1": 702, "optical_frequencies_at_gamma_cm-1": [128, 129, 158, 168, 168, 169, 171, 178, 213, 222, 251, 264, 279, 291, 292, 308, 317, 363, 363, 368, 374, 384, 390, 390, 459, 474, 479, 481, 505, 506, 530, 581, 583, 602, 614, 616, 625, 659, 670], "highest_longitudinal_frequency_at_gamma_cm-1": 691, "frequencies_at_zone_boundary_cm-1": {"q = (1/2, 0, 1/2)": [90, 92, 115, 123, 130, 144, 170, 177, 178, 201, 212, 220, 225, 228, 276, 277, 290, 303, 319, 339, 346, 347, 365, 384, 386, 399, 427, 443, 450, 502, 516, 529, 554, 561, 570, 574, 597, 599, 620, 643, 648, 699], "q = (0, 0, 1)": [97, 97, 112, 112, 162, 162, 169, 169, 187, 187, 197, 197, 239, 239, 254, 254, 306, 306, 341, 341, 371, 371, 374, 374, 379, 379, 470, 470, 484, 484, 507, 507, 509, 509, 566, 566, 619, 619, 628, 628, 660, 660], "q = (1/2, 1/2, 0)": [118, 118, 132, 132, 156, 156, 173, 173, 190, 190, 223, 223, 239, 239, 266, 266, 300, 300, 314, 314, 328, 328, 378, 378, 394, 394, 445, 445, 470, 470, 563, 563, 575, 575, 580, 580, 591, 591, 620, 620, 644, 644]}, "dispersion_cm-1": {"(ζ, 0, 0)": {"ζ = 0": [0, 0, 0, 128, 129, 159, 168, 169, 171, 172, 178, 213, 222, 254, 270, 279, 291, 292, 308, 317, 363, 364, 369, 374, 384, 390, 390, 459, 474, 479, 481, 505, 530, 578, 581, 583, 602, 615, 625, 659, 670, 691], "ζ = 1/2*": [88, 104, 121, 123, 126, 140, 168, 178, 186, 194, 206, 207, 229, 243, 274, 280, 283, 296, 339, 341, 346, 349, 351, 382, 387, 400, 427, 443, 450, 502, 515, 529, 556, 559, 570, 575, 594, 607, 617, 645, 645, 701], "ζ = 1": [97, 97, 112, 112, 162, 162, 169, 169, 187, 187, 197, 197, 239, 239, 254, 254, 306, 306, 341, 341, 371, 371, 374, 374, 379, 379, 470, 470, 484, 484, 507, 507, 509, 509, 566, 566, 619, 619, 628, 628, 660, 660]}, "(ζ, ζ, 0)": {"ζ = 0": [0, 0, 0, 128, 130, 160, 168, 168, 169, 171, 178, 213, 222, 261, 264, 279, 291, 292, 308, 317, 363, 364, 368, 374, 384, 390, 390, 459, 474, 479, 481, 505, 530, 580, 581, 583, 602, 614, 625, 659, 670, 691], "ζ = 1/4*": [71, 88, 128, 129, 148, 157, 158, 177, 178, 183, 191, 209, 212, 253, 254, 264, 293, 322, 322, 329, 338, 364, 365, 365, 383, 402, 417, 433, 463, 512, 519, 522, 532, 577, 580, 596, 598, 600, 619, 642, 650, 688], "ζ = 1/2": [121, 121, 132, 132, 158, 158, 173, 173, 193, 193, 227, 227, 234, 234, 269, 269, 294, 294, 318, 318, 336, 336, 375, 375, 390, 390, 445, 445, 470, 470, 563, 563, 574, 574, 582, 582, 593, 593, 622, 622, 643, 643]}, "(0, 0, ζ)": {"ζ = 0": [0, 0, 0, 128, 129, 158, 168, 168, 169, 171, 178, 213, 222, 251, 264, 279, 291, 308, 317, 363, 363, 367, 368, 374, 390, 390, 459, 459, 474, 480, 481, 505, 506, 530, 581, 583, 614, 615, 616, 625, 659, 670], "ζ = 1/2*": [59, 62, 103, 124, 125, 165, 167, 168, 174, 178, 180, 214, 232, 246, 255, 272, 297, 309, 324, 356, 366, 368, 371, 374, 385, 386, 463, 466, 478, 482, 488, 506, 507, 524, 573, 574, 617, 618, 620, 629, 657, 668], "ζ = 1": [97, 97, 112, 112, 162, 162, 169, 169, 187, 187, 197, 197, 239, 239, 254, 254, 306, 306, 341, 341, 371, 371, 374, 374, 379, 379, 470, 470, 484, 484, 507, 507, 509, 509, 566, 566, 619, 619, 628, 628, 660, 660]}}, "density_of_states": {"bin_width_cm-1": 40, "percent_of_modes": [0, 1, 4, 9, 10, 8, 6, 5, 9, 9, 5, 3, 5, 4, 10, 6, 4, 1]}, "mean_frequency_cm-1": 364, "mean_frequency_by_element_cm-1": {"Zn": 183, "Mn": 281, "O": 450}, "debye_temperature_of_the_mean_frequency_K": 698, "widest_gap_cm-1": 0, "zero_point_energy_meV_per_atom": 67.6, "vibrational_free_energy_meV_per_atom": {"50 K": 68, "100 K": 66, "200 K": 59, "298 K": 44, "600 K": -37, "1000 K": -201}, "vibrational_entropy_J_per_K_mol_atoms": {"50 K": 0.8, "100 K": 3.7, "200 K": 11.1, "298 K": 17.9, "600 K": 32.9, "1000 K": 45.0}, "isochoric_heat_capacity_J_per_K_mol_atoms": {"50 K": 2.1, "100 K": 7.0, "200 K": 14.8, "298 K": 19.0, "600 K": 23.1, "1000 K": 24.3}, "isochoric_specific_heat_at_298_K_J_per_g_K": 0.555, "mean_on_site_force_constant_N_per_m": {"Zn": 157, "Mn": 330, "O": 212}, "rms_displacement_along_one_axis_at_298_K_Å": {"Zn": 0.075, "Mn": 0.066, "O": 0.074}, "rms_displacement_along_one_axis_at_0_K_Å": {"Zn": 0.041, "Mn": 0.038, "O": 0.053}, "rms_displacement_by_axis_at_298_K_Å": {"Zn": {"c": 0.076, "perpendicular to c": 0.075}, "Mn": {"c": 0.075, "perpendicular to c": 0.061}, "O": {"c": 0.083, "perpendicular to c": 0.07}}}, "measured": ["The measured standard entropy is 21.39 J/(K·mol of atoms), at 298 K (assessed by Robie and Hemingway, U.S. Geological Survey Bulletin 2131, 1995).", "The measured highest Raman-active phonon that isn't an LO mode is 679 cm⁻¹, at room temperature, by Raman scattering, on grains segregated in a Mn-doped ZnO ceramic (Almeida Lage et al., arXiv:2009.14778, 2020).", "A measured entropy includes any share of the spins and of the conduction electrons, and what expansion adds, which a value at a fixed volume leaves out.", "A measured frequency includes anharmonicity, which a harmonic one leaves out, and a mode that the measurement doesn't see can lie higher.", "Measured: highest zone-centre phonon 679 cm⁻¹ (tetragonal spinel, ceramic, 300 K, micro-Raman scattering).", "Measured: standard entropy 149.7 J/(mol K) (hetaerolite, 298.15 K).", "Measured: standard entropy 149.7 J/(mol K), or 21.39 J/(K·mol of atoms) (298.15 K, evaluated compilation)."], "ground_state": {"method": "r²SCAN+U", "program": "dft", "energy_above_hull_meV_per_atom": 0, "magnetic_order": "antiferromagnetic"}, "notes_on_the_results": {"notes": ["The zone's boundary is listed only where a wave doubles the cell. The softest mode there has 54% of its kinetic energy on Mn, 23% on O and 23% on Zn. Mn moves furthest.", "The spectrum has no gap wider than 6 cm⁻¹.", "The forces are those of its calculated antiferromagnetic order at 0 K.", "The remaining notes are on the crystal's structure and ground state.", "The crystal's relaxation began in space group C2/m with 14 atoms in the primitive cell, and ended within 0.03 Å of the higher symmetry of space group I4_1/amd.", "In its magnetic order, a distortion strains the crystal by up to 0.4%, which is averaged out in the structure that is given."]}, "run_times": {"this_property": ["r²SCAN+U single point, 57 runs (spin-polarised): from 13 s (14 atoms, 6×6×6 k-mesh) to 2.5 min (28 atoms, 108 k-points) on 16 vCPUs, summing to 79 min.", "PBEsol+U single point, 4 runs (14 atoms, spin-polarised): from 7 s (32 k-points, light settings) to 23 s (4×4×4 k-mesh) on 4 vCPUs (Intel Xeon), summing to 50 s.", "PBEsol+U single point (14 atoms, 245 k-points, spin-polarised): 11 s on 16 vCPUs (Intel Xeon).", "PBEsol+U search for the lowest filling of the orbitals, 2 runs (14 atoms, 16 k-points, spin-polarised, light settings): 7 to 9 s each on 4 vCPUs (Intel Xeon).", "PBEsol+U relaxation (14 atoms, 4×4×4 k-mesh, spin-polarised, 5 steps): 25 s on 16 vCPUs (Intel Xeon).", "PBEsol+U single point with band energies, 3 runs (14 atoms, 245 k-points, spin-polarised): from 12 s (bands at 68 k-points) to 26 s (bands at 60 k-points) on 16 vCPUs (Intel Xeon), summing to 56 s.", "PBEsol+U DFPT permittivity and Born charges with their ground state (14 atoms, 144 k-points, further k-points of its own for the field's response, spin-polarised): 1.8 min on 16 vCPUs (Intel Xeon).", "phonopy, phonon spectrum and thermal properties from given force constants (14 atoms): 3 s on 4 vCPUs (AMD EPYC).", "phonopy, phonon density of states from given force constants (14 atoms): 2 s on 4 vCPUs (AMD EPYC).", "phonopy, phonon dispersion from given force constants (14 atoms): 1 s on 4 vCPUs (AMD EPYC).", "Together these used 22 vCPU-hours."]}}